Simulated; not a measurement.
{"formula": "YFeCo", "space_group": "P-6m2", "property": "band gap", "method": {"name": "HSE06, without phonons or spin–orbit coupling", "program": "dft", "known_error": "In our tests HSE06 closed several narrow gaps, of up to 0.3 eV, and an optical one of 0.75 eV. A zero can also be false where the real crystal has a lower symmetry."}, "notes": ["The remaining notes are on the crystal's structure and ground state.", "r²SCAN puts the magnetic metals Cr, Fe and Co too low in energy beside many of their compounds, so one that has been made can seem unstable, most of all where that element is among its competing phases.", "r²SCAN can give a metal moments that are too large, or that the real one lacks, and can choose the wrong order."], "caution": "The crystal's structure or ground state is in some doubt; see the notes after the results.", "structure": {"cell": {"a": 3.821, "c": 4.211}, "sites": [["Y", "1a", 0, 0, 0], ["Fe", "1d", "1/3", "2/3", 0.5], ["Co", "1f", "2/3", "1/3", 0.5]], "relaxed_in": "r²SCAN", "starting_structure": "a calculated one from the Alexandria database"}, "values": {"band_gap_eV": 0.0}, "ground_state": {"method": "r²SCAN", "program": "dft", "energy_above_hull_meV_per_atom": 187, "band_gap_eV": 0.0, "magnetic_order": "antiferromagnetic"}, "notes_on_the_results": {"notes": ["The remaining notes are on the crystal's structure and ground state.", "Another structure of this formula, one from the Materials Project in space group Imma, lies 115 meV per atom below the crystal."]}, "run_times": {"this_property": ["HSE06 single point with band energies (6 atoms, 196 k-points, bands at 9 k-points, spin-polarised): 9.1 min on 16 vCPUs (Intel Xeon).", "HSE06 single point (6 atoms, 196 k-points, spin-polarised): 82 s on 16 vCPUs (Intel Xeon).", "Together these used 2.8 vCPU-hours."]}}